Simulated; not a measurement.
{"formula": "TcAl6", "space_group": "Cmcm", "property": "surface energy and work function", "of": {"face": "(0 0 1)", "terminations": ["2 Al, with Al at 0.90 Å beneath it as cut", "Al, with TcAl2 at 1.34 Å beneath it as cut"]}, "method": {"name": "r²SCAN on a slab", "program": "dft", "known_error": "In our r²SCAN tests, work functions were 0.2 eV too low on average and up to 0.7 (37 faces of 16 crystals), and five elements' mean surface energies within 21% of measurement; compounds' are untested."}, "notes": ["The surface stress is rough: in our test on one face of a metal, it went from 0.8 to 1.9 N/m with the mesh and the thickness.", "The cut breaks 36.2 Al–Al (2.52 to 2.94 Å) and 8.1 Tc–Al (2.62 Å) bonds per nm², for the two new faces together.", "The slab's two sides differ, so its energy and stress are their means, and any pair of numbers is in the order of the terminations.", "The slab is bare and stoichiometric. A learned potential (PET-OMat) chose its cut and starting positions, from which r²SCAN relaxed it, with its middle held. A reconstruction may have been missed, and no other thickness was tried."], "caution": "Some of these results are doubtful; see the notes after them.", "values": {"mean_surface_energy_J_per_m2": 1.53, "work_function_eV": [4.53, 4.44], "mean_tensile_surface_stress_averaged_over_directions_N_per_m": 1.0, "outer_atoms_move_out_from_slab_middle_A": [{"Al": -0.07}, {"Al": -0.75}]}, "structure": {"cell": {"a": 7.585, "b": 6.549, "c": 8.958}, "sites": [["Tc", "4c", 0, 0.0423, 0.25], ["Al", "8e", 0.1761, 0, 0], ["Al", "8f", 0, 0.3652, 0.1002], ["Al", "8g", 0.1815, 0.7083, 0.25]], "relaxed_in": "r²SCAN", "starting_structure": "a calculated one from the Materials Project", "slab": {"atoms": 28, "thickness_A": 17.9, "surface_cell": {"a": 5.01, "b": 5.01, "gamma": 98.4}}}, "ground_state": {"method": "r²SCAN", "program": "dft", "energy_above_hull_meV_per_atom": 14, "magnetic_order": "none"}, "notes_on_the_results": {"notes": ["Relaxing moves Al atoms by up to 1.4 Å, so the values are of a face that has rearranged, and may no longer end as it was cut.", "Another cut of this face gives 1.52 J/m², as the mean of its two sides.", "Another cut of this face gives 1.6 J/m²."]}, "run_times": {"this_property": ["The learned potential PET-OMat, first guess at the structure, which DFT may not use (14 atoms): 7 s on 4 vCPUs (Intel Xeon).", "The learned potential PET-OMat, screening and relaxations of candidate slabs, 3 runs (at most 112 atoms): from 60 s (1 face) to 4.3 min (12 faces) on 16 vCPUs (Intel Xeon), summing to 6.6 min.", "r²SCAN relaxation in a fixed cell, 6 runs (cell with vacuum): from 64 s (28 atoms, 64 k-points, 6 steps) to 1.9 min (42 atoms, 32 k-points, 7 steps) on 16 vCPUs, summing to 7.9 min.", "r²SCAN single point, 10 runs: from 5 s (14 atoms, 968 k-points) to 2.1 min (42 atoms, 66 k-points, cell with vacuum) on 16 vCPUs, summing to 9.0 min.", "Together these used 6.3 vCPU-hours.", "These runs were for 6 cuts of its faces together."]}}